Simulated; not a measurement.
{"formula": "SmCu4Ag", "space_group": "F-43m", "property": "surface energy and work function", "of": {"face": "(1 0 0)", "terminations": ["half a plane of Cu, with Ag at 0.90 Å beneath it as cut", "half a plane of Cu, with Sm at 0.88 Å beneath it as cut"]}, "method": {"name": "r²SCAN on a slab", "program": "our DFT code", "known_error": "In our r²SCAN tests, work functions were 0.2 eV too low on average and up to 0.7 (37 faces of 16 crystals), and five elements' mean surface energies within 21% of measurement; compounds' are untested."}, "notes": ["The surface stress is rough: in our test on one face of a metal, it went from 0.8 to 1.9 N/m with the mesh and the thickness.", "The cut leaves half of one plane on each side, and a face that ends in a whole plane can have very different values.", "The cut breaks 19.6 Cu–Ag (2.96 Å), 19.6 Sm–Cu (2.96 Å), 15.7 Cu–Cu (2.49 to 2.55 Å) and 7.9 Sm–Ag (3.09 Å) bonds per nm², for the two new faces together.", "The slab's two sides differ, so its energy and stress are their means, and any pair of numbers is in the order of the terminations.", "The slab is bare and stoichiometric. A learned potential (PET-OMat) chose its cut and starting positions, from which r²SCAN relaxed it, with its middle held. A reconstruction may have been missed, and no other thickness was tried.", "The remaining notes are on the crystal's structure and ground state.", "Sm is calculated as trivalent, with its 4f electrons held in the core, so their moment and levels are left out. Its PAW file is pslibrary's, regenerated with an added f projector that was set by agreement with VASP."], "structure": {"cell": {"a": 7.137}, "sites": [["Sm", "4a", 0, 0, 0], ["Cu", "16e", 0.6234, 0.6234, 0.6234], ["Ag", "4c", 0.25, 0.25, 0.25]], "relaxed_in": "r²SCAN", "starting_structure": "a calculated one from the Materials Project", "slab": {"atoms": 48, "thickness_A": 14.3, "surface_cell": {"a": 5.05, "b": 10.09, "gamma": 90.0}}}, "values": {"mean_surface_energy_J_per_m2": 1.46, "work_function_eV": [4.14, 3.47], "mean_tensile_surface_stress_averaged_over_directions_N_per_m": 1.2, "outer_atoms_move_out_from_slab_middle_A": [{"Cu": -0.2}, {"Cu": -0.17}]}, "ground_state": {"method": "r²SCAN", "program": "our DFT code", "energy_above_hull_meV_per_atom": 0, "magnetic_order_without_4f_moments": "none"}, "notes_on_the_results": {"notes": ["Another cut of this face gives 1.45 J/m², as the mean of its two sides.", "Another cut of this face gives 1.43 J/m²."]}, "run_times": {"this_property": ["The learned potential PET-OMat, first guess at the structure, which DFT may not use (6 atoms): 10 s on 4 vCPUs (AMD EPYC).", "The learned potential PET-OMat, screening and relaxations of candidate slabs, 3 runs (at most 112 atoms): from 57 s (1 face) to 2.6 min (7 faces) on 16 vCPUs (AMD EPYC), summing to 4.5 min.", "Our DFT code, r²SCAN relaxation in a fixed cell, 3 runs (cell with vacuum, 4 steps): from 23 s (24 atoms, 64 k-points) to 62 s (30 atoms, 48 k-points) on 16 vCPUs (AMD EPYC), summing to 2.0 min.", "Our DFT code, r²SCAN relaxation in a fixed cell (48 atoms, 32 k-points, cell with vacuum, 4 steps): 6 s on one H100 GPU.", "Our DFT code, r²SCAN single point, 5 runs: from 53 s (6 atoms, 1,936 k-points) to 3.4 min (48 atoms, 66 k-points, cell with vacuum) on 4 vCPUs, summing to 10 min.", "Our DFT code, r²SCAN single point, 2 runs: 58 s (12 atoms, 1,254 k-points) and 97 s (30 atoms, 88 k-points, cell with vacuum) on 16 vCPUs (AMD EPYC).", "Our DFT code, r²SCAN relaxation in a fixed cell, 4 runs (cell with vacuum, 4 steps): from 41 s (48 atoms, 36 k-points) to 2.5 min (60 atoms, 24 k-points) on 16 vCPUs (AMD EPYC), summing to 5.0 min.", "Our DFT code, r²SCAN single point, 6 runs: from 41 s (12 atoms, 1,216 k-points) to 3.2 min (60 atoms, 48 k-points, cell with vacuum) on 16 vCPUs (AMD EPYC), summing to 8.3 min.", "Our DFT code, r²SCAN single point (6 atoms, 2,299 k-points): 92 s on 4 vCPUs (AMD EPYC).", "Together these used 6.8 vCPU-hours and 6 s of an H100.", "These runs were for 8 cuts of its faces together."]}}